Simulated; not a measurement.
{"formula": "Ca3Fe2O5Cl2", "space_group": "I4/mmm", "property": "electric field gradients and quadrupole couplings", "method": {"name": "r²SCAN+U+rVV10 (U = 2.5 eV on Fe)", "program": "dft", "known_error": "In our tests on 74 crystals, none a known magnet or with a U, 83 quadrupole couplings lay typically 10% from the measured ones, but small ones can be far off, and in four salts with nearly degenerate d orbitals Fe's Mössbauer splittings were mostly 1.6 to 3 times too large."}, "notes": ["The gradients are for atoms at rest. Vzz is the tensor's principal value of largest size. A coupling is the size of eQVzz/h, for the isotope's tabulated quadrupole moment Q (Stone, IAEA, INDC(NDS)-0833, 2021). A site's number counts its element's sites in the structure's order.", "The gradients are those of the magnetic state, whose order, uneven filling of the orbitals or slight distortion can give a site a gradient or an asymmetry that the structure's symmetry forbids. Where it makes a site's atoms differ, the largest is given. An NQR line leaves out the hyperfine field of that order, which would split it.", "The remaining notes are on the crystal's structure and ground state.", "In our tests on oxides, the gap in r²SCAN with a U missed measured ones by 0.5 eV on average, and was about as often too wide as too narrow.", "r²SCAN+U+rVV10 can choose the wrong magnetic order, or give one to a crystal that really has none."], "values": {"sites": {"Ca1": {"Vzz_1e21_V_per_m2": 0.48, "asymmetry": 0.0, "isotope": "43Ca", "quadrupole_coupling_size_MHz": 0.475, "highest_NQR_line_MHz": 0.102}, "Ca2": {"Vzz_1e21_V_per_m2": 0.55, "asymmetry": 0.0, "isotope": "43Ca", "quadrupole_coupling_size_MHz": 0.54, "highest_NQR_line_MHz": 0.116}, "Fe": {"Vzz_1e21_V_per_m2": 6.8, "asymmetry": 0.0}, "O1": {"Vzz_1e21_V_per_m2": 4.04, "asymmetry": 0.0, "isotope": "17O", "quadrupole_coupling_size_MHz": 2.5, "highest_NQR_line_MHz": 0.751}, "O2": {"Vzz_1e21_V_per_m2": 4.04, "asymmetry": 0.74, "isotope": "17O", "quadrupole_coupling_size_MHz": 2.5, "highest_NQR_line_MHz": 0.691}, "Cl": {"Vzz_1e21_V_per_m2": 0.85, "asymmetry": 0.0, "Vzz_axis": "along c (towards a neighbouring Fe)", "isotope": "35Cl", "quadrupole_coupling_size_MHz": 1.68, "highest_NQR_line_MHz": 0.838}}}, "structure": {"cell": {"a": 3.859, "c": 22.872}, "sites": [["Ca", "2a", 0, 0, 0], ["Ca", "4e", 0, 0, 0.1554], ["Fe", "4e", 0, 0, 0.4179], ["O", "2b", 0, 0, 0.5], ["O", "8g", 0, 0.5, 0.0932], ["Cl", "4e", 0, 0, 0.2948]], "relaxed_in": "r²SCAN+U+rVV10 (U = 2.5 eV on Fe)", "starting_structure": "a calculated one from the Materials Project"}, "ground_state": {"method": "r²SCAN+U+rVV10", "program": "dft", "energy_above_hull_meV_per_atom": 16, "magnetic_order": "antiferromagnetic"}, "notes_on_the_results": {"notes": ["By Löwdin's projections, Cl's p orbital along the axis of Vzz holds 1.84 electrons, and the two across it 1.85 each on average. These counts move charge from anions to cations, so they compare only between sites with like neighbours, and to about 0.03 electron. In our tests an imbalance of under 0.2 electron followed the gradient poorly."]}, "run_times": {"this_property": ["r²SCAN+U+rVV10 single point with electric field gradients (24 atoms, 128 k-points, spin-polarised): 49 s on 16 vCPUs (AMD EPYC).", "r²SCAN+U+rVV10 single point (24 atoms, 128 k-points, spin-polarised): 51 s on 16 vCPUs (AMD EPYC).", "Together these used 27 vCPU-minutes."]}}